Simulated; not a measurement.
{"formula": "NbCuAuZn", "space_group": "P4mm", "property": "Mössbauer parameters", "of": {"nucleus": "197Au"}, "method": {"name": "r²SCAN", "program": "dft", "known_error": "Those of linear gold(I) were 11 to 38% too small, and those of square-planar gold(III) up to 1.9 mm/s off, most of all where the measured one is near zero."}, "notes": ["Spin–orbit coupling is left out, which can move the gradients at and beside Au. In our tests it moved some heavy elements' by next to nothing, and Bi's in Bi₂Se₃ by over half.", "The line was fitted to shifts from −1.47 to +2.45 mm/s, so one outside that range may be further off."], "values": {"sites": {"Au": {"isomer_shift_mm_per_s": null, "quadrupole_splitting_mm_per_s": -0.75, "Vzz_1e21_V_per_m2": -7.07, "asymmetry": 0, "Vzz_axis": "along c"}}}, "structure": {"cell": {"a": 2.862, "c": 7.344}, "sites": [["Nb", "1a", 0, 0, 0], ["Cu", "1b", 0.5, 0.5, 0.249], ["Au", "1b", 0.5, 0.5, 0.7097], ["Zn", "1a", 0, 0, 0.451]], "relaxed_in": "r²SCAN", "starting_structure": "a calculated one from the Alexandria database"}, "ground_state": {"method": "r²SCAN", "program": "dft", "energy_above_hull_meV_per_atom": 67, "magnetic_order": "none"}, "notes_on_the_results": {"notes": ["The parameters are for atoms at rest. Velocities are for the γ ray of 77.3 keV. The splitting has the sign of eQVzz, for the ground level's tabulated quadrupole moment Q of +547 mb (Stone, IAEA, INDC(NDS)-0833, 2021).", "At Au the isomer shift comes out as +2.81 mm/s.", "By Löwdin's projections in the DFT code, Au's d orbitals hold 9.66 electrons, and dxy + dx²−y² − (dxz + dyz)/2 − dz² is +0.02, with z along the axis of Vzz. These counts move charge from anions to cations, so they compare only between sites with like neighbours, and to about 0.03 electron. A positive imbalance makes Vzz more positive, but uneven p orbitals, which aren't counted, often outweigh it.", "The isomer shift is against a source in Pt, from the density at the nucleus by a straight line that is fitted to the measured shifts of 12 sites. It misses those by nearly a fifth of their range, so the shift isn't given as a value."]}, "run_times": {"this_property": ["r²SCAN single point with electric field gradients (4 atoms, 16,820 k-points): 3.6 min on 4 vCPUs (Intel Xeon).", "r²SCAN single point with electric field gradients on a coarser k-mesh as a check (4 atoms, 6,272 k-points): 59 s on 4 vCPUs (Intel Xeon).", "r²SCAN single point (4 atoms, 3,468 k-points): 40 s on 4 vCPUs (AMD EPYC).", "Together these used 21 vCPU-minutes."]}}